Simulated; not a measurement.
{"material": "amorphous SiO₂/largely crystalline HfO₂ with an oxide layer of 50% Ba and 50% Y", "family": "dipole layers between amorphous silica and largely crystalline hafnia", "design": {"dopant": "Y", "codopant": "Ba", "share": 50}, "added_cations_1e14_per_cm2": {"Ba": 3.63, "Y": 3.63}, "method": "Learned potentials made this structure. NEP89 quenched the two films, and PET-MAD relaxed them, and then, with every mass set to 25 u, melted the middle of the stack at 5000 K, held it at 3200 K for 4.5 ps, cooled it to 1400 K in 9 ps and then to 100 K, and relaxed it. r²SCAN at 500 eV (PAW, Γ point, dipole correction) then relaxed it for up to 12 steps, towards 0.12 eV/Å. Atoms tagged 0 stayed where the potentials put them, and those tagged 2 moved as one body. The undoped stacks' and crystalline oxides' values were calculated beforehand in the DFT code, with the same PAW files. A threshold shift is the vacuum step of a blank, which is the same stack with a layer of HfO₂, less this stack's.", "check_against_measurements": "This method missed its check: for six elements, differences between mean shifts were 0.32 V off, where 0.25 was allowed and predicting no change gives 0.44. That supports a large change's direction, and not its size. The other quantities are unchecked. No measured shift was compared for Ba. Measured with Y alone, in other stacks: −0.14 V for 0.1 nm of its oxide, and −0.22 V for 0.7 nm (Zheng et al., IEEE Transactions on Electron Devices, 2022).", "limits": "There is no silicon channel, gate metal or fixed charge, and the layer was put at the interface by hand. The potentials have no explicit long-range electrostatics. PET-MAD's energies favour large dipoles more than r²SCAN's do, so it probably exaggerates differences between layers. The slab's free faces can set its gap. The melt's height is fixed by an assumed volume for each oxide, which the added thickness mostly repeats.", "note": "This is one small glass. Its step scatters from glass to glass by 0.6 to 1.2 V, depending on the layer, so only the mean of many is a prediction. A state's shares are as the DFT code divides it among the atoms, and another division would give other shares.", "zero_of_the_shifts": "The blank only adds HfO₂ to HfO₂, which should shift nothing, yet its vacuum step lies 0.26 ± 0.05 V from that of the stack with no layer, for an unknown cause. So the zero of these shifts is unsure by about that much, and those from the blank were mostly more negative than the measured ones.", "threshold_shift_of_all_cells_V": {"mean": -1.091, "standard_error": 0.063, "cells": 128, "mean_from_the_stack_with_no_layer": -0.827}, "r2SCAN": {"vacuum_step_hafnia_less_silica_eV": 0.096, "slab_gap_eV": 3.175, "highest_filled_state_shares": {"Si": 0.01, "O": 0.94, "Hf": 0.03, "Y": 0.02, "Ba": 0.01}, "lowest_empty_state_shares": {"Si": 0.24, "O": 0.68, "Hf": 0.0, "Y": 0.01, "Ba": 0.07}, "threshold_shift_V": -2.071, "largest_force_left_eV_per_angstrom": 0.057, "dopants": {"Ba": {"effective_coordination_number": 5.74, "oxygen_bond_angstrom": 2.717, "share_of_its_oxygens_on_Si": 0.55, "share_of_its_oxygens_on_Hf": 0.5}, "Y": {"effective_coordination_number": 4.84, "oxygen_bond_angstrom": 2.233, "share_of_its_oxygens_on_Si": 0.35, "share_of_its_oxygens_on_Hf": 0.59}}, "Si_O_Si_bridges": 43, "oxygens_on_one_Si": 10, "O_O_bonds": 0}, "structure_from_the_learned_potentials": {"cell_angstrom": [10.5, 10.5, 30.0], "elements": "Si Si O O O Si O Si Si O O Si O O Si O O O O O O Si O O Si Si Si Si O O O Si O O O O Si O Si O O O O O Si O O O Si O O Si O Si O O Si O O O Si O Si O O O O O Si O Si O O O O Hf O Hf O Hf O O Hf O Hf Hf O O Hf O O O Hf O Hf O Hf O O O Hf O Hf O Hf Hf O Hf O O O O O O O O O O O O Hf O O O O Hf Hf O O Hf O O O Hf Hf Hf O Hf O O Hf O O O O Y O Ba O Ba Y O O O Ba O Y O O O Ba Y", "tags": "011011000100011110110110101111011001110111111100100100111010000011000100212111112222122221121212211111221112212111212121221212121222212221112211111111111111111111", "positions_angstrom": [[5.265, 9.789, 6.477], [7.645, 5.76, 9.574], [9.81, 6.806, 15.394], [4.364, 3.748, 6.882], [8.624, 5.052, 10.633], [1.742, 5.551, 12.32], [2.082, 4.79, 7.533], [4.171, 7.804, 8.491], [0.012, 1.104, 7.204], [3.193, 9.437, 12.182], [4.382, 6.175, 8.21], [0.307, 8.926, 6.213], [2.952, 1.602, 7.687], [0.78, 0.44, 16.007], [8.663, 7.674, 11.331], [7.523, 2.843, 13.763], [6.231, 5.186, 13.012], [5.263, 8.869, 7.855], [9.187, 0.403, 13.821], [8.744, 9.192, 12.013], [6.665, 4.502, 9.003], [3.621, 7.925, 11.609], [1.818, 2.929, 9.43], [0.81, 10.486, 6.316], [0.712, 1.842, 16.832], [8.231, 9.89, 6.45], [10.235, 7.018, 13.866], [5.71, 6.609, 13.694], [2.754, 4.344, 12.737], [9.749, 2.658, 11.006], [0.596, 0.721, 8.702], [6.455, 3.582, 12.862], [1.054, 6.059, 13.711], [3.448, 6.298, 5.842], [4.139, 8.991, 5.551], [6.905, 7.66, 13.979], [2.333, 0.256, 11.723], [6.665, 3.11, 11.259], [2.056, 1.378, 9.02], [2.395, 6.856, 11.628], [9.558, 8.005, 10.012], [0.769, 0.036, 12.162], [7.275, 7.056, 10.662], [4.958, 2.857, 13.144], [9.947, 4.123, 10.527], [2.813, 1.73, 12.312], [1.498, 8.148, 5.422], [10.365, 4.466, 9.009], [9.963, 9.852, 12.938], [6.758, 9.815, 5.791], [2.825, 8.132, 7.632], [5.751, 3.46, 9.953], [8.307, 6.558, 8.302], [2.994, 7.885, 6.025], [4.09, 8.092, 10.072], [2.669, 0.417, 10.152], [3.693, 3.152, 12.164], [8.932, 0.849, 6.841], [9.314, 6.79, 12.548], [9.318, 9.075, 5.524], [3.603, 5.219, 7.102], [0.397, 2.699, 7.094], [4.455, 2.186, 7.489], [5.073, 0.924, 6.652], [4.285, 3.706, 10.733], [0.588, 4.866, 11.47], [5.297, 2.321, 8.888], [10.45, 8.149, 7.631], [1.056, 3.74, 8.202], [4.784, 7.385, 12.549], [9.045, 8.014, 8.461], [8.076, 9.159, 7.883], [2.088, 5.703, 24.518], [7.318, 7.363, 18.837], [9.084, 5.703, 24.515], [8.994, 8.567, 19.125], [4.855, 6.352, 15.038], [3.852, 5.962, 20.513], [1.96, 7.112, 20.642], [7.333, 0.715, 20.45], [9.077, 2.893, 24.574], [2.083, 0.452, 24.524], [0.335, 1.744, 24.152], [0.339, 0.491, 22.569], [8.955, 3.379, 19.13], [9.091, 9.582, 23.055], [9.089, 0.454, 24.526], [0.334, 3.217, 22.766], [3.836, 6.992, 24.151], [7.23, 2.098, 18.829], [3.805, 7.331, 19.016], [5.586, 8.142, 24.578], [7.372, 6.06, 20.489], [5.582, 0.452, 24.511], [2.087, 8.538, 19.213], [7.344, 0.485, 22.568], [2.087, 4.33, 23.047], [9.108, 4.605, 20.893], [2.249, 4.582, 20.756], [1.952, 1.874, 20.163], [5.679, 3.321, 19.468], [5.539, 9.86, 20.909], [9.082, 4.328, 23.049], [7.322, 5.739, 22.569], [0.312, 5.899, 20.377], [3.781, 0.806, 20.438], [2.208, 2.192, 17.293], [5.579, 4.332, 23.051], [2.088, 2.895, 24.575], [0.174, 7.124, 18.566], [2.086, 8.145, 24.577], [0.386, 9.7, 18.856], [3.772, 9.893, 18.987], [5.614, 1.865, 20.864], [7.341, 8.463, 22.766], [9.136, 1.83, 20.566], [5.581, 5.7, 24.529], [9.075, 9.814, 20.828], [3.824, 0.483, 22.563], [0.36, 4.331, 18.994], [5.587, 9.574, 23.048], [5.579, 2.893, 24.575], [2.051, 9.88, 20.89], [3.837, 8.459, 22.758], [9.142, 7.118, 20.629], [3.831, 1.743, 24.145], [2.45, 3.581, 18.764], [3.833, 3.207, 22.75], [5.5, 4.609, 21.018], [7.335, 6.992, 24.153], [0.339, 8.463, 22.756], [0.341, 5.74, 22.564], [7.329, 3.213, 22.756], [0.313, 0.696, 20.305], [0.339, 6.996, 24.147], [2.088, 9.581, 23.049], [3.84, 5.736, 22.567], [5.59, 8.552, 19.248], [4.12, 2.182, 18.859], [7.228, 9.869, 18.972], [7.332, 1.746, 24.147], [9.091, 8.142, 24.578], [4.209, 4.749, 18.819], [8.779, 4.023, 17.262], [0.198, 3.033, 15.851], [3.739, 6.565, 16.922], [8.848, 9.007, 17.071], [6.603, 0.124, 13.008], [7.237, 4.615, 19.16], [10.406, 2.637, 13.347], [0.32, 8.884, 16.363], [2.295, 8.313, 17.057], [5.258, 8.34, 17.209], [2.188, 5.016, 17.236], [3.882, 0.184, 16.577], [5.615, 7.122, 20.732], [0.014, 5.134, 16.846], [0.148, 8.633, 13.841], [6.314, 10.384, 15.389], [10.235, 1.75, 18.188], [8.064, 1.692, 16.203], [7.004, 8.443, 16.038]]}, "structure_after_r2SCAN": {"cell_angstrom": [10.5, 10.5, 30.0], "elements": "Si Si O O O Si O Si Si O O Si O O Si O O O O O O Si O O Si Si Si Si O O O Si O O O O Si O Si O O O O O Si O O O Si O O Si O Si O O Si O O O Si O Si O O O O O Si O Si O O O O Hf O Hf O Hf O O Hf O Hf Hf O O Hf O O O Hf O Hf O Hf O O O Hf O Hf O Hf Hf O Hf O O O O O O O O O O O O Hf O O O O Hf Hf O O Hf O O O Hf Hf Hf O Hf O O Hf O O O O Y O Ba O Ba Y O O O Ba O Y O O O Ba Y", "tags": "011011000100011110110110101111011001110111111100100100111010000011000100212111112222122221121212211111221112212111212121221212121222212221112211111111111111111111", "positions_angstrom": [[5.265, 9.789, 6.477], [7.641, 5.766, 9.575], [9.736, 7.062, 15.292], [4.364, 3.748, 6.882], [8.608, 5.049, 10.626], [1.696, 5.566, 12.304], [2.082, 4.79, 7.533], [4.171, 7.804, 8.491], [0.012, 1.104, 7.204], [3.17, 9.43, 12.154], [4.382, 6.175, 8.21], [0.307, 8.926, 6.213], [2.952, 1.602, 7.687], [0.723, 0.72, 15.878], [8.63, 7.728, 11.311], [7.559, 2.91, 13.725], [6.305, 5.279, 13.0], [5.263, 8.869, 7.855], [9.231, 0.432, 13.746], [8.769, 9.27, 11.907], [6.665, 4.502, 9.003], [3.573, 7.911, 11.596], [1.822, 2.928, 9.424], [0.81, 10.486, 6.316], [0.659, 2.115, 16.722], [8.231, 9.89, 6.45], [10.241, 7.136, 13.787], [5.791, 6.732, 13.631], [2.725, 4.37, 12.718], [9.719, 2.636, 10.971], [0.596, 0.721, 8.702], [6.482, 3.672, 12.861], [1.014, 6.103, 13.691], [3.448, 6.298, 5.842], [4.139, 8.991, 5.551], [6.939, 7.859, 13.736], [2.375, 0.281, 11.686], [6.65, 3.132, 11.261], [2.056, 1.378, 9.02], [2.326, 6.865, 11.572], [9.558, 8.002, 9.994], [0.794, 0.134, 12.049], [7.26, 7.075, 10.625], [4.967, 2.996, 13.166], [9.92, 4.109, 10.52], [2.904, 1.738, 12.283], [1.498, 8.148, 5.422], [10.365, 4.466, 9.009], [9.998, 9.919, 12.817], [6.758, 9.815, 5.791], [2.825, 8.132, 7.632], [5.749, 3.474, 9.952], [8.307, 6.558, 8.302], [2.994, 7.885, 6.025], [4.07, 8.09, 10.062], [2.731, 0.43, 10.118], [3.711, 3.208, 12.164], [8.932, 0.849, 6.841], [9.314, 6.845, 12.492], [9.318, 9.075, 5.524], [3.603, 5.219, 7.102], [0.397, 2.699, 7.094], [4.455, 2.186, 7.489], [5.073, 0.924, 6.652], [4.282, 3.743, 10.715], [0.555, 4.849, 11.467], [5.297, 2.321, 8.888], [10.45, 8.149, 7.631], [1.056, 3.74, 8.202], [4.698, 7.312, 12.529], [9.045, 8.014, 8.461], [8.076, 9.159, 7.883], [1.996, 6.097, 24.352], [7.214, 7.732, 18.661], [8.991, 6.097, 24.349], [8.893, 8.928, 18.962], [5.09, 6.59, 15.076], [3.765, 6.337, 20.361], [1.851, 7.486, 20.466], [7.246, 1.093, 20.297], [8.985, 3.287, 24.408], [1.99, 0.846, 24.358], [0.242, 2.138, 23.986], [0.246, 0.885, 22.403], [8.86, 3.749, 18.976], [8.998, 9.976, 22.889], [8.996, 0.848, 24.36], [0.242, 3.611, 22.6], [3.744, 7.386, 23.985], [7.139, 2.46, 18.677], [3.723, 7.711, 18.88], [5.493, 8.536, 24.412], [7.276, 6.437, 20.327], [5.489, 0.846, 24.345], [2.019, 8.915, 19.061], [7.251, 0.879, 22.402], [1.994, 4.724, 22.881], [9.012, 4.999, 20.72], [2.169, 4.959, 20.575], [1.855, 2.242, 20.012], [5.6, 3.7, 19.32], [5.446, 10.256, 20.733], [8.989, 4.722, 22.883], [7.229, 6.133, 22.402], [0.21, 6.274, 20.195], [3.694, 1.185, 20.28], [2.146, 2.473, 17.186], [5.486, 4.726, 22.885], [1.996, 3.289, 24.409], [0.045, 7.458, 18.372], [1.994, 8.539, 24.41], [0.294, 10.028, 18.673], [3.687, 10.274, 18.816], [5.536, 2.259, 20.72], [7.248, 8.857, 22.6], [9.049, 2.211, 20.411], [5.489, 6.094, 24.363], [8.986, 10.196, 20.648], [3.731, 0.877, 22.397], [0.274, 4.668, 18.833], [5.494, 9.968, 22.881], [5.486, 3.287, 24.409], [1.966, 10.259, 20.713], [3.744, 8.853, 22.592], [9.047, 7.504, 20.463], [3.738, 2.137, 23.978], [2.375, 3.932, 18.618], [3.74, 3.601, 22.584], [5.42, 5.006, 20.848], [7.243, 7.386, 23.986], [0.246, 8.857, 22.59], [0.248, 6.134, 22.398], [7.236, 3.607, 22.59], [0.216, 1.06, 20.133], [0.246, 7.39, 23.98], [1.995, 9.975, 22.883], [3.748, 6.13, 22.401], [5.503, 8.936, 19.096], [4.036, 2.569, 18.734], [7.147, 10.255, 18.795], [7.239, 2.14, 23.981], [8.998, 8.537, 24.412], [4.136, 5.14, 18.65], [8.698, 4.295, 17.093], [0.16, 3.303, 15.734], [3.706, 6.849, 16.839], [8.726, 9.323, 16.881], [6.713, 0.317, 12.86], [7.156, 4.996, 18.986], [10.449, 2.652, 13.352], [0.229, 9.139, 16.26], [2.233, 8.617, 16.903], [5.154, 8.688, 17.06], [2.124, 5.321, 17.066], [3.8, 0.412, 16.36], [5.53, 7.518, 20.575], [-0.053, 5.383, 16.678], [0.247, 8.71, 13.657], [6.268, 10.533, 15.198], [10.167, 2.043, 18.059], [7.986, 1.754, 16.221], [6.902, 8.58, 15.89]]}, "run_times": ["melt and quench of 2 cells with the learned potential PET-MAD, 64 runs (162 atoms): 2,029 to 4,530 s each on 4 vCPUs (AMD EPYC, Intel Xeon).", "r²SCAN relaxation, 128 runs (162 atoms): 105 to 1,453 s each on 16 vCPUs (AMD EPYC, Intel Xeon).", "HSE06 single point, 4 runs (162 atoms): 361 to 460 s each on 16 vCPUs (AMD EPYC)."]}